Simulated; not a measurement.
{"formula": "Ta2O5", "space_group": "C2/c", "property": "point defect", "of": {"defect": "Si on O's site", "site": ["O", "4e", 0, 0.1032, 0.25]}, "method": {"name": "r²SCAN supercell at one k-point, searched from several starting structures in PBEsol, corrected for its size, and set against HSE06's band edges", "program": "VASP 6.6.1, with our DFT code for the band edges and the permittivity, and pydefect 0.10.1 for the correction", "known_error": "This sort of defect wasn't checked systematically, but donors' levels deeper than 0.1 eV were 0.4 eV from measured ones on average, and anion vacancies' 0.6 eV; formation energies were 0.5 eV off for Schottky and Frenkel pairs, nearly all in halides, and a like calculation of neutral oxygen vacancies was 0.8 eV off."}, "notes": ["The remaining notes are on the crystal's structure and ground state.", "In a wide-gap oxide of Ti, V, Nb, Ta, Mo or W, the gap in r²SCAN is typically 0 to 15% below the measured edge of absorption, by our tests."], "caution": "Some of these results are doubtful; see the notes after them.", "values": {"host_band_gap_eV": 4.69, "growth_for_these_energies": {"favours_the_defect": "most", "chemical_potentials_from_elements_at_0_K_eV": {"Si": -0.86, "O": -4.1}, "in_equilibrium_with": ["solid SiO₂ from the Materials Project", "solid Ta₅Si₃ from the Materials Project"]}, "unpaired_electrons": {"+4": 0, "+2": 0, "+1": 1}}, "structure": {"cell": {"a": 12.82, "b": 4.867, "c": 5.534, "beta": 103.83}, "sites": [["Ta", "8f", 0.1403, 0.2463, 0.2653], ["O", "4e", 0, 0.1032, 0.25], ["O", "8f", 0.1103, 0.4452, 0.975], ["O", "8f", 0.2049, 0.0707, 0.6276]], "relaxed_in": "r²SCAN", "starting_structure": "a calculated one from the Open Quantum Materials Database"}, "ground_state": {"method": "r²SCAN", "program": "our DFT code", "energy_above_hull_meV_per_atom": 0, "magnetic_order": "none"}, "notes_on_the_results": {"notes": ["Charges from +4 to −2 were calculated, in a supercell of 70 atoms whose images lie 9.7 Å apart. There, at one mean-value k-point, away from Γ, VASP relaxed 154 defect structures with PBEsol, and then, with r²SCAN, the best at each charge that the defect held. A relaxation stops, often at its first step in the second functional, once it is predicted to gain under 4 meV more in the first or 8 meV in the second, and that gain is counted. One that runs out of steps may have up to 50 meV left. The size correction (after Kumagai and Oba) uses a static permittivity of 20 to 47 by axis. Each of three sites of O had its own search through the charges. The numbers here are for the site O1, on which the defect costs least in r²SCAN, to within 0.05 eV, at a charge of +1.", "Aligned by the mean electrostatic potential, HSE06's valence-band top lies 0.72 eV below r²SCAN's, and its conduction-band bottom 0.33 eV above r²SCAN's, whose gap is 3.64 eV with the supercell's settings. These values leave out spin–orbit coupling, which narrows the ground state's gap by 0.04 eV. Unless it is said below, a deep level stays put while those edges move, so its depth changes by that edge's shift.", "With r²SCAN, VASP also ran the states that are stable or nearly so in a larger supercell, of 168 atoms whose images lie 12.8 Å apart, but at a charge of +1, a carrier that was held in the first cell didn't stay localised there. So they all keep the first cell's energies, of which that state's is less sure than usual.", "The level (+4/+2) takes more than one electron at once (negative U), and there the charge +3 lies 0.22 eV higher. The charges' crossing (+2/−1) lies 4.28 eV above the valence-band top.", "At a charge of −2, it has 2 Ta at 2.34 Å and 2 O at 2.50 Å, where O had 2 Ta at 1.91 Å, and lies 0.9 Å off the site. At a charge of −1, with one unpaired electron and 53% of the atoms' spin on one Ta, it has 2 O at 1.74 to 1.79 Å, where O had 2 Ta at 1.91 Å (of which 2 Ta are now 2.41 to 2.71 Å away), and lies 1.4 Å off the site. At a charge of +2, it has 3 O at 1.70 to 1.76 Å, where O had 2 Ta at 1.91 Å (of which 2 Ta are now 2.64 to 3.29 Å away), and lies 1.9 Å off the site. At a charge of +4, it has 4 O at 1.71 to 1.82 Å, where O had 2 Ta at 1.91 Å (of which 2 Ta are now 2.72 to 2.95 Å away), and lies 2.1 Å off the site. At a charge of +1 the defect has the localised electron. It is shared by two Ta, which close from 3.15 to 2.94 Å and hold 29% of its orbital each.", "At a charge of +2 the defect can capture a hole from the valence-band top, which frees 3.54 eV. The atoms then move, by 3.9 amu^½ Å in mass-weighted distance, and give 0.79 eV to phonons, so the emission peaks at 2.74 eV. Of that relaxation, 0.31 eV is the correction for the cell's size, mostly for the ions' polarisation beyond it. The motion and its forces are only those within the cell. By the forces that set off that motion, the phonons' mean energy is 65 meV, and so the Huang–Rhys factor is 12. That makes the band 0.53 eV wide at half its height in the cold, and 0.58 eV at 300 K. The two states' parabolas cross 2.4 eV up, which is the classical barrier to capture without light. Any error in HSE06's gap passes into these energies. This capture is at the level (+3/+2), 3.54 eV above the valence-band top and 1.16 eV below the conduction-band bottom. That isn't among the levels above, since the state at a charge of +3 misses being stable by 0.22 eV where it comes nearest. In that state, with one unpaired electron and 65% of the atoms' spin on two Ta, it has 3 O at 1.70 to 1.77 Å, where O had 2 Ta at 1.91 Å (of which 2 Ta are now 2.76 to 3.39 Å away), and lies 1.9 Å off the site. Stiff modes rule the phonons' mean energy, and far softer ones the atoms' motion, so that Huang–Rhys factor can't be trusted. The hole is taken from its band's edge, though by this method it first traps itself in this crystal, by 0.51 eV, which would lower the zero-phonon line by as much. In our tests in GaN, this method's emission peaks were 0.15 to 0.9 eV too low.", "The levels on the other sites are only for information, and are from r²SCAN's energies, counted from HSE06's valence-band top. On O2 it costs 0.36 eV less in mid-gap, and has (+4/+2) unsettled at 4.13 eV; (+2/0) at 4.28 eV; (0/−2) at 4.49 eV. On O3 it costs 0.13 eV more in mid-gap, and has (+4/+2) at 3.90 eV; (+2/−1) unsettled at 4.46 eV. So a lower state on another site may have been missed.", "At a charge of +1 the electron is loosely trapped. In our tests such ones came out up to 1.1 eV deeper than in HSE06, so that charge's energy and levels aren't settled. The closed shell at a charge of 0 came out unstable beside a stable open one, from whose structure it wasn't started. So a lower form or spin of it may have been missed, and its energy and levels aren't settled. That charge may be the lowest in mid-gap, so the energy there isn't settled. Whether a charge more negative than +1 is stable isn't known, since that turns on an energy that this method can't give.", "These numbers aren't settled, and are only for information. The charges that came out stable are +4, +2, +1, −1 and −2. With the Fermi level at the valence-band top, the formation energy came out at 0.28 eV at a charge of +1, 4.86 eV at 0, 9.08 eV at −1 and 13.63 eV at −2. A localised carrier's energy is from an orbital of the distorted cell without it, and moves with its band edge from r²SCAN to HSE06. Counted from the valence-band top, the runs put the level (+2/+1) at 4.04 eV, the level (+1/−1) at 4.40 eV and the level (−1/−2) at 4.56 eV. In mid-gap the formation energy came out at −1.90 eV.", "O₂ is taken as no richer than at 1000 K and 1 bar, and all else is at 0 K. With the Fermi level less than 2.82 eV above the valence-band top its energy is below zero, so it would form until it had pushed the Fermi level back.", "No charge more positive than +4 was calculated, though it may reach one, so a level may be missing, and the formation energy too high. At a charge of +4 it has moved so far that it is really an interstitial beside a vacancy. Only the nearest neighbours are listed, so longer bonds may be left out. An element's sites are numbered in the order in which the structure lists them. In such a compound of Ta, HSE06's gap may be too wide as well as too narrow, and the levels' depths err with it. The edges' error also passes into the formation energies of charged states, and of those with a shallow or localised carrier.", "This defect has no settled list of stable charges in r²SCAN, HSE06 or DD-RSH-CAM, so the functionals aren't compared on those, or on whether it has donor or acceptor levels. Of the levels that can be compared, (−1/−2) differs most: HSE06 and DD-RSH-CAM put it 98% and 92% of the way up their gaps, and differ by 6% of the gap. Levels that aren't settled in r²SCAN, HSE06 or DD-RSH-CAM are left out of this comparison, and the functionals may differ more on those. These results aren't independent: each hybrid starts from r²SCAN's structures and spins and tries no other charge, and r²SCAN takes HSE06's band edges."]}, "run_times": {"this_property": ["Our DFT code, r²SCAN single point (14 atoms, 60 k-points): 4 s on 4 vCPUs (AMD EPYC).", "Our DFT code, HSE06 single point with band energies (14 atoms, 36 k-points, bands at 7 k-points): 61 s on 16 vCPUs (AMD EPYC).", "Our DFT code, r²SCAN single point with band energies (14 atoms, 120 k-points, bands at 4 k-points): 8 s on 4 vCPUs (AMD EPYC).", "Our DFT code, r²SCAN DFPT Γ-point phonons, permittivity and Born charges with their ground state (14 atoms, 60 k-points, further k-points of its own for the field's response): 23 s on 16 vCPUs (AMD EPYC).", "pydefect, finite-size charge corrections, 148 runs: 2 to 5 s each on 4 vCPUs, summing to 6.3 min.", "Its runs, timed or not, include those on the perfect crystal, and any on an element, but not those behind its hull of competing phases."]}}